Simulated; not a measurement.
{"subject": "Segregation of Cl in place of Mo to the coincidence interface of tetragonal MoSi2(110) with Ti-terminated TiN(111)", "series": ["Guests in place of Mo at the coincidence interface of tetragonal MoSi2(110) with Ti-terminated TiN(111), in which the guest changes", "Cl in place of Mo at the interfaces of MoSi2 (C11b), in which the other material or the faces that meet changes"], "method": "Plane-wave PAW r²SCAN, at a cutoff of 510 eV, with no spin–orbit coupling, zero-point energy or entropy. The periodic cell has 135 sites and one guest for every 0.71 nm² of the interface, 9.0 Å from its images. Its size is fixed, and its second interface, whose atoms are held, is 13.6 Å away across the MoSi2. The learned potential PET-MAD proposed forms at the interface from 38 starts. r²SCAN relaxed 5 of those forms, mostly the likeliest to be lowest. The perfect crystal, in a cell of 81 sites, was searched likewise. Throughout, the perfect crystal included, the guest replaces one Mo atom. It may prefer another sort of site, which isn't compared here. A guest beside a vacancy wasn't tried, and a large one may lie lower there. Nor was it tried on the sites of the TiN or inside that, where it may lie lower. Relaxations ran to 0.015 eV/Å, looser than the program's default, on 6 k-points with a Gaussian smearing of 0.25 eV. Each energy is a single point on 35 k-points, at a smearing of 0.15 eV, with a search for lower electronic states, extrapolated to no smearing. In those the program solves a few k-points and interpolates to the rest, which isn't its default, and the search's trials take a coarser mesh. The other cells' meshes are about as dense. The other methods are such single points on r²SCAN's lowest structures, scaled to their own volume of MoSi2: PBEsol (480 eV, lengths × 0.9978) and RPBE (480 eV, lengths × 1.0101). Neighbours are an element's atoms up to 1.25 times as far as its nearest. A segregation energy is a form's energy less that of the guest's lowest form in the perfect crystal, so a negative one means that the interface binds it. The perfect crystal's lowest form was also relaxed in r²SCAN in a cell of 432 sites. That changes its lowest energy by -0.06 eV in r²SCAN, -0.04 eV in PBEsol and -0.05 eV in RPBE, and the segregation energies count from there. Whether the guest would dissolve or precipitate isn't tested.", "known_errors": "In our tests on 6 cases at interfaces, twice the area moved the lowest segregation energy by 0.04 eV on average (8% of the mean size, and at most 0.11 eV), and the change in the work of separation by 0.07 eV on average (8% of the mean size, and at most 0.18 eV). Harder searches on other potentials found a form over 0.05 eV lower, in the bulk or at the interface, in none of 20 random cases, and on the faces in 4 of 20. None of those tests had a compound wire or SiO2. In MoSi2 and WSi2 a defect's energy can converge slowly with the cell's size. So a weak binding's sign may differ at a lower coverage. ", "lab_check": "Too few measurements could be compared to pass or fail our segregation energies at interfaces. Against the only one, a loosely measured enthalpy at Al's interface with Al₂O₃, r²SCAN bound the guest too weakly, by 57% of the measured size.", "clean_interface": {"method": "r²SCAN", "surface_cells_of_wire_and_partner": [4, 9], "angle_between_their_shortest_lattice_vectors_deg": 0.1, "wire_strain_percent": 0, "partner_principal_strains_percent": [0.9, 0.6], "wire_thickness_A": 13.6, "partner_thickness_A": 9.6, "wire_atoms_in_a_full_layer": 12, "wire_atoms_added_at_the_interface": 0, "wires_outer_layers": [{"atoms": 12, "spacing_from_the_partners_first_layer_A": 2.34}], "pairs_across_the_interface": {"Mo-N": {"shortest_A": 3.6}, "Mo-Ti": {"shortest_A": 2.52, "within_3.77_A": {"pairs_per_nm2": 24.0, "mean_A": 3.26}}, "Si-N": {"shortest_A": 3.49}, "Si-Ti": {"shortest_A": 2.47, "within_3.25_A": {"pairs_per_nm2": 19.8, "mean_A": 2.66}}}, "work_of_separation_J_m2": 4.33, "work_of_parting_one_layer_within_the_wire_J_m2": 3.93, "found_by": "learned potentials' searches over translations and the number of the wire's formula units, with the lowest forms relaxed in r²SCAN. The orientation and termination were chosen, and the interface was kept sharp."}, "in_the_perfect_crystal": [{"form": "in place of Mo", "r²SCAN": {"site_without_the_guest": {"neighbours": "10 Si at a mean 2.60 Å and 4 Mo at a mean 3.20 Å", "Voronoi_volume_A3": 13.3}, "guest_off_that_site_A": 0.9, "guest_to_neighbours_A": {"Si": [2.08, 2.46, 2.46, 2.46, 2.46]}, "guest_Voronoi_volume_A3": 14.3, "largest_move_of_the_host_A": 0.36, "guest_Bader_charge_e": -1.06, "guest_Hirshfeld_moment_muB": 0.0}, "PBEsol": {"guest_Hirshfeld_moment_muB": 0.0}, "RPBE": {"guest_Hirshfeld_moment_muB": 0.0}}], "at_the_interface": [{"form": "in place of Mo, 0.9 Å from the plane (the roomiest site)", "such_places_per_nm2": 1.41, "r²SCAN": {"site_without_the_guest": {"neighbours": "1 Ti at a mean 2.52 Å, 8 Si at a mean 2.64 Å and 2 Mo at a mean 3.20 Å", "Voronoi_volume_A3": 14.4}, "guest_off_that_site_A": 0.94, "guest_to_neighbours_A": {"Si": [2.29, 2.53, 2.54, 2.75], "Ti": [2.32]}, "guest_Voronoi_volume_A3": 15.5, "largest_move_of_the_host_A": 0.56, "guest_Bader_charge_e": -0.93, "guest_Hirshfeld_moment_muB": 0.0, "segregation_energy_eV": -3.29}, "PBEsol": {"guest_Hirshfeld_moment_muB": 0.0}, "RPBE": {"guest_Hirshfeld_moment_muB": 0.0}}, {"form": "in place of Mo, 0.3 Å from the plane", "such_places_per_nm2": 2.82, "r²SCAN": {"site_without_the_guest": {"neighbours": "8 Si at a mean 2.60 Å, 4 Ti at a mean 3.14 Å and 2 Mo at a mean 3.19 Å", "Voronoi_volume_A3": 14.0}, "guest_off_that_site_A": 1.1, "guest_to_neighbours_A": {"Ti": [2.3, 2.31, 2.46], "Si": [2.51, 2.66, 2.76, 3.09, 3.12], "N": [2.98, 3.2, 3.23]}, "guest_Voronoi_volume_A3": 15.1, "largest_move_of_the_host_A": 0.28, "guest_Bader_charge_e": -0.88, "guest_Hirshfeld_moment_muB": 0.0, "segregation_energy_eV": -2.59}}, {"form": "in place of Mo, 0.4 Å from the plane", "such_places_per_nm2": 1.41, "r²SCAN": {"site_without_the_guest": {"neighbours": "8 Si at a mean 2.58 Å, 4 Ti at a mean 3.17 Å and 2 Mo at a mean 3.15 Å", "Voronoi_volume_A3": 14.0}, "guest_off_that_site_A": 1.01, "guest_to_neighbours_A": {"Ti": [2.31, 2.31, 2.56], "Si": [2.51, 2.67, 2.83, 2.93, 3.07], "N": [3.0, 3.29, 3.32]}, "guest_Voronoi_volume_A3": 15.1, "largest_move_of_the_host_A": 0.37, "guest_Bader_charge_e": -0.89, "guest_Hirshfeld_moment_muB": 0.0, "segregation_energy_eV": -1.9}}], "lowest_form": {"segregation_energy_eV": {"r²SCAN": -3.29, "PBEsol": -3.08, "RPBE": -3.01}, "agreement": "The methods agree on the sign. In r²SCAN, PBEsol and RPBE the interface binds the guest. They span 0.28 eV, or 9% of the largest."}, "cohesion": {"method": "The cell is parted between its two materials by 13 Å of vacuum, with a dipole correction, and relaxed. The change in the work of separation is the guest's energy on the faces less that in its lowest form at the interface (Rice and Wang's measure), so a positive one strengthens it and a negative one embrittles it. This is ideal brittle parting, with no plasticity, and it matters only as far as the guest gathers there. r²SCAN relaxed 5 of the potential's forms on the faces. The two materials stay joined at the cell's second interface.", "lab_check": "This sort missed its lab check, of the sign of a guest's effect on adhesion. With the guest in the lowest form that counted on either face, r²SCAN (in some cases r²SCAN+rVV10) had the right sign in 12 of 13 cases where it lowers a measured adhesion, and in 6 of 11 where it raises one (3 of 11 before we found values on oxides' faces unsound, and stopped counting them). With the guest kept on the wire's face those were 9 of 13 and 9 of 11. Most of the measurements are loose, and a bare face can be far more reactive than a real one.", "doubts": ["Some of these results are doubtful; see the notes after them."], "with_the_guest_on_the_face_of_the_wire": {"form": "1.9 Å beyond the outermost plane of the face of MoSi2, with one Mo site left empty 3.3 Å away", "r²SCAN": {"site_without_the_guest": {"neighbours": "8 Si at a mean 2.59 Å and 2 Mo at a mean 3.15 Å"}, "guest_off_that_site_A": 3.31, "guest_to_neighbours_A": {"Si": [2.43, 2.44], "Mo": [2.76]}, "largest_move_of_the_host_A": 0.26, "guest_Bader_charge_e": -0.68, "guest_Hirshfeld_moment_muB": 0.0, "change_in_work_function_eV": 0.26, "segregation_energy_eV": -6.81}, "PBEsol": {"guest_Hirshfeld_moment_muB": 0.0}, "RPBE": {"guest_Hirshfeld_moment_muB": 0.0}, "change_in_work_of_separation_eV_per_guest": {"r²SCAN": -3.53, "PBEsol": -3.2, "RPBE": -3.41}, "at_this_coverage": {"r²SCAN": {"J_m2": -0.8, "percent_of_the_clean_work": -18.4}}, "agreement": "The methods agree on the sign. In r²SCAN, PBEsol and RPBE it lowers the work of this parting, which isn't the easiest. They span 0.33 eV, or 9% of the largest."}, "with_the_guest_on_the_face_of_the_other_material": {"form": "1.8 Å beyond the outermost plane of the face of TiN, with one Mo site left empty on the other face", "r²SCAN": {"site_without_the_guest": {"neighbours": "8 Si at a mean 2.59 Å and 2 Mo at a mean 3.15 Å"}, "guest_to_neighbours_A": {"Ti": [2.51, 2.51, 2.51], "N": [3.36, 3.36, 3.36]}, "largest_move_of_the_host_A": 0.06, "guest_Bader_charge_e": -0.81, "guest_Hirshfeld_moment_muB": 0.08, "change_in_work_function_eV": -0.12, "segregation_energy_eV": -8.73}, "PBEsol": {"guest_Hirshfeld_moment_muB": 0.06}, "RPBE": {"guest_Hirshfeld_moment_muB": 0.07}, "change_in_work_of_separation_eV_per_guest": {"r²SCAN": -5.45, "PBEsol": -5.1, "RPBE": -5.19}, "at_this_coverage": {"r²SCAN": {"J_m2": -1.23, "percent_of_the_clean_work": -28.5}}, "agreement": "The methods agree on the sign. In r²SCAN, PBEsol and RPBE it lowers the work of separation of the interface. They span 0.35 eV, or 6% of the largest."}, "notes_on_the_results": {"doubts": ["In r²SCAN, PBEsol and RPBE, on the faces, the cell without the guest is magnetic, and the guest can change its moments.", "The clean MoSi2 parts more easily within itself, so this isn't where the joint would break, and its own atoms may also gain by staying on the other face."]}}, "structure": {"about": "The lowest form at the interface, relaxed in r²SCAN, in Å, from the guest outwards. The interface is normal to z.", "cell": [[9.035, 0.0, 0.0], [4.496, 7.837, 0.0], [1.122, 0.65, 23.159]], "atoms": "Cl 0.00 0.00 0.00; Si -1.98 -1.15 0.04; Ti 0.85 0.50 2.10; Si -1.66 1.91 -0.13; Si 0.83 -2.39 -0.13; Si -0.32 -0.19 -2.72; Ti -0.71 -2.17 2.09; Ti -2.24 0.47 2.09; Si 1.83 1.06 -2.32; Si 0.72 3.08 -0.16; Si 3.03 -0.91 -0.17; N -0.71 -0.41 3.17; Si 3.01 1.75 -0.16; Mo 1.91 -1.51 -2.57; Mo -0.36 2.41 -2.57; Si -0.35 -2.78 -2.51; Si -2.58 1.08 -2.51; Ti 2.29 -2.15 2.09; Ti -0.73 3.06 2.09; Mo -3.76 0.46 -0.33; Mo -1.47 -3.49 -0.34; Mo -2.59 -1.50 -2.56; N 2.29 -0.41 3.22; N 0.78 2.19 3.22; Ti 3.76 0.45 2.04; Ti 2.26 3.04 2.04; N 0.80 -3.03 3.21; N -2.23 2.21 3.21; Si -3.90 -2.26 -0.59; Ti 0.77 -1.28 4.40; Ti -0.72 1.31 4.40; Ti -3.72 -2.15 1.93; Si 4.15 -0.20 -2.56; Si 1.89 3.70 -2.56; N -2.22 -3.03 3.19; N -3.74 -0.42 3.19; Mo 0.78 0.45 -4.85; Ti -2.22 -1.29 4.40; Si -1.50 -0.87 -4.86; Ti 2.29 1.33 4.42; Si 0.79 -2.16 -4.82; Si -1.48 1.76 -4.83; Mo 4.11 2.38 -2.56; N 3.78 2.19 3.19; N 0.78 0.46 5.66; Si 3.02 -0.85 -4.82; Si 0.76 3.04 -4.82; Ti 3.80 -1.29 4.39; Si 3.03 1.75 -4.81; Ti 0.77 3.94 4.40; N -0.73 -2.15 5.63; N -2.23 0.44 5.63; Si 5.25 3.04 -0.53; Mo -1.48 -3.47 -4.83; Mo -3.74 0.45 -4.83; Si -4.90 -2.84 -2.66; Ti 5.27 3.06 1.97; Si -3.72 -2.15 -4.82; N 2.31 -2.15 5.64; N -0.72 3.07 5.64; N 3.79 0.44 5.63; N 2.27 3.07 5.63; N -5.22 -3.02 3.18; Ti -0.71 -0.41 6.91; Mo -6.02 -3.49 -0.38; Ti 5.29 1.34 4.36; Ti 3.79 3.93 4.36; Si -0.33 -0.19 -7.07; N -3.73 -2.16 5.63; Ti 2.28 -0.42 6.92; Ti 0.77 2.19 6.92; Si 1.90 1.10 -7.10; Mo 1.91 -1.51 -7.09; Mo -0.36 2.41 -7.09; Ti 0.79 -3.01 6.84; Ti -2.22 2.19 6.84; Si -0.36 -2.83 -7.10; Si -2.63 1.10 -7.10; Mo -2.61 -1.51 -7.08; Si 5.25 3.04 -4.83; Ti -3.74 -0.42 6.87; Ti -2.22 -3.03 6.87; Si 6.41 3.71 -2.61; Ti 3.77 2.18 6.84; Si 4.18 -0.19 -7.09; Si 1.91 3.72 -7.09; N 0.78 -1.29 8.09; N -0.73 1.33 8.09; N 5.29 3.06 5.60; Mo -6.00 -3.48 -4.83; N -2.23 -1.29 8.09; N 2.29 1.33 8.09; Mo 4.15 2.41 -7.09; Ti 6.79 3.93 4.38; N 3.79 -1.29 8.10; N 0.77 3.93 8.10; Si -4.88 -2.83 -7.08; Ti -5.23 -3.03 6.89; Ti 0.79 0.46 9.30; Mo 0.79 0.46 -9.33; Si -1.50 -0.87 -9.30; Ti -0.71 -2.18 9.20; Ti -2.25 0.47 9.20; Si 0.79 -2.16 -9.36; Si -1.48 1.76 -9.36; N 5.29 1.30 8.03; N 3.76 3.94 8.03; Ti 2.27 -2.19 9.24; Ti -0.77 3.06 9.24; Si 3.04 -0.85 -9.36; Si 0.77 3.06 -9.36; Ti 3.80 0.48 9.24; Ti 2.31 3.06 9.24; Si 3.05 1.77 -9.41; Mo -1.47 -3.47 -9.37; Mo -3.74 0.46 -9.37; Si -3.71 -2.15 -9.29; Si 6.41 3.71 -7.09; Ti -3.74 -2.17 9.33; Ti 5.28 3.06 9.00; Si 5.28 3.06 -9.42; N 6.81 3.94 8.02; Si -0.36 -0.21 -11.38; Mo -6.00 -3.48 -9.33; Si 0.75 -2.13 11.47; Si -1.48 1.72 11.47; Mo 1.91 -1.50 -11.56; Mo -0.35 2.41 -11.56; Mo -2.59 -1.50 -11.54; Si 2.99 1.74 11.48; Si -1.52 -3.41 11.45; Si -3.71 0.38 11.45; Si -4.84 -2.80 -11.36; Mo 5.29 3.06 11.52; Si -5.92 -3.43 11.46"}, "run_times": ["relaxations with the learned potential PET-MAD, which propose the guest's sites, 3 runs (81 to 135 atoms): 62 to 203 s each on 16 vCPUs (AMD EPYC, Intel Xeon).", "r²SCAN relaxation, 13 runs (81 to 135 atoms): 67 to 541 s each on 8 vCPUs (AMD EPYC, Intel Xeon).", "r²SCAN single point, with a search for lower electronic states, in the DFT code, 4 runs (81 atoms): 213 to 780 s each on 8 vCPUs (AMD EPYC, Intel Xeon).", "PBEsol stresses of the perfect crystal, for its lattice, in the DFT code (3 atoms): 20 s on 16 vCPUs (AMD EPYC).", "PBEsol single point, with a search for lower electronic states, in the DFT code, 4 runs (81 atoms): 126 to 357 s each on 8 vCPUs (AMD EPYC, Intel Xeon).", "RPBE stresses of the perfect crystal, for its lattice, in the DFT code (3 atoms): 19 s on 16 vCPUs (AMD EPYC).", "RPBE single point, with a search for lower electronic states, in the DFT code, 4 runs (81 atoms): 143 to 208 s each on 8 vCPUs (AMD EPYC).", "r²SCAN single point, with a search for lower electronic states, in the DFT code, 7 runs (135 atoms): 37 to 190 s each on one H200.", "PBEsol single point, with a search for lower electronic states, in the DFT code, 4 runs (135 atoms): 19 to 52 s each on one H200.", "RPBE single point, with a search for lower electronic states, in the DFT code, 2 runs (135 atoms): 28 to 44 s each on one H200.", "RPBE single point, with a search for lower electronic states, in the DFT code, 5 runs (135 to 432 atoms): 21 to 56 s each on one H100.", "r²SCAN relaxation, 3 runs (135 atoms): 44 to 77 s each on one H200.", "r²SCAN relaxation, 3 runs (135 atoms): 799 to 4,127 s each on 16 vCPUs (AMD EPYC, Intel Xeon).", "r²SCAN relaxation, 2 runs (135 to 432 atoms): 18 to 47 s each on one H100.", "r²SCAN single point, with a search for lower electronic states, in the DFT code, 3 runs (135 to 432 atoms): 69 to 147 s each on one H100.", "PBEsol single point, with a search for lower electronic states, in the DFT code, 3 runs (135 to 432 atoms): 23 to 64 s each on one H100.", "rev-vdW-DF2 stresses of the perfect crystal, for its lattice, in the DFT code (3 atoms): 36 s on 16 vCPUs (Intel Xeon).", "rev-vdW-DF2 single point, with a search for lower electronic states, in the DFT code, 2 runs (81 atoms): 119 to 146 s each on 8 vCPUs (AMD EPYC).", "rev-vdW-DF2 single point, with a search for lower electronic states, in the DFT code, 2 runs (432 atoms): 34 to 37 s each on one H100."]}